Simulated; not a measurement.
{"formula": "Fe2OF3", "space_group": "Amm2", "property": "Bader charges", "method": {"name": "r²SCAN+U (U = 2.5 eV on Fe), with Bader's analysis of the density", "program": "our DFT code", "known_error": "In our tests on over 100 crystals, our DFT code's and VASP's mean charges of an element differed by 0.01 e in the median, and by about 0.3 e at most, in perchlorates, where our DFT code's match a calculation with all the electrons."}, "notes": ["Sites are numbered by element in the order of the structure's list, and are given only where an element's atoms differ by 0.05 e or more.", "A Bader charge is not an oxidation state: in a salt it's usually smaller, and in an alloy it also counts how the atoms share the space.", "Our own script averages the atoms' charges, and gives any maximum of the density on a bond between two like atoms of a non-metal or metalloid to those atoms.", "The remaining notes are on the crystal's structure and ground state.", "In our tests on five chlorides and bromides, the gap in r²SCAN with a U was up to 1.5 eV too narrow. We have tested no fluoride, whose gap may be several eV too narrow.", "r²SCAN+U can choose the wrong magnetic order, or give one to a crystal that really has none."], "caution": "The crystal's structure or ground state is in some doubt; see the notes after the results.", "values": {"mean_charges_e": {"Fe": 1.8, "O": -1.22, "F": -0.79}, "charges_of_unlike_sites_e": {"Fe1": 1.59, "Fe2": 2.01}, "mean_basin_volumes_Å3": {"Fe": 8.6, "O": 13.6, "F": 12.9}}, "structure": {"cell": {"a": 3.099, "b": 6.841, "c": 6.569}, "sites": [["Fe", "2a", 0, 0, 0], ["Fe", "2b", 0.5, 0, 0.4593], ["O", "2a", 0, 0, 0.2927], ["F", "2a", 0, 0, 0.6868], ["F", "4e", 0.5, 0.2115, 0.9887]], "relaxed_in": "r²SCAN+U (U = 2.5 eV on Fe)", "starting_structure": "a calculated one from the Open Quantum Materials Database"}, "ground_state": {"method": "r²SCAN+U", "program": "our DFT code", "energy_above_hull_meV_per_atom": 29, "magnetic_order": "ferrimagnetic"}, "notes_on_the_results": {"notes": ["The remaining notes are on the crystal's structure and ground state.", "The crystal's relaxation began in space group Pm with 6 atoms in the primitive cell, and ended within 0.03 Å of the higher symmetry of space group Amm2.", "In rougher runs, whose k-points may differ, another magnetic order lies only 2.7 meV per Fe above the one that is given, and has a gap in r²SCAN+U that is about 0.5 eV wider."]}, "run_times": {"this_property": ["Our DFT code, r²SCAN+U single point with Bader charges (6 atoms, 512 k-points, spin-polarised): 57 s on 4 vCPUs (AMD EPYC)."]}}